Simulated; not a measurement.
{"formula": "Fe(PO4)F", "space_group": "C2/c", "property": "orbital make-up of the electronic states", "method": {"name": "r²SCAN+U (U = 2.5 eV on Fe), with Löwdin's projections of the states", "program": "our DFT code", "known_error": "In our tests on eleven compounds of Cr to Ni, VASP's U, which acts on other orbitals than our DFT code's, gave the d states 1 to 9 points more of the valence edge, in one made the lowest empty state another band's, and moved the d states' centre up by up to 0.4 eV and the anion's p down by up to 0.6 in the five where those were compared, while another choice of orbitals often changes a share by 10 to 60% of itself."}, "notes": ["Our DFT code projects the states on free atoms' orbitals, made orthogonal by Löwdin's method, and our own script averages over energy, so counts and shares are approximate.", "A shell's centre is the mean energy of the middle 80% of its filled states, over all its element's atoms, and its marks are the means around their 10% and 90% points. Its count includes its share of the bonds, so a formally empty shell has one too.", "What a shell has below the lowest energy that is counted, as in the 2s bands of N, O and F, is left out, so its count can be short.", "Energies are from the Fermi level, and states are counted down to −12 eV. A shell may have gaps between its marks, so its centre is a mean and needn't be a level. Weight in a distant band can pull a mark far out, and the centre too.", "The U lowers the filled states of the shell that it acts on and raises the empty ones, so these figures depend on its size.", "Densities of states are of both spins, and are converged to about 5%, except beside narrow peaks and in dips. Those at the Fermi level are averaged over about 0.1 eV, so beside a steep edge they take in its tail.", "The rest of the states lies in shells that aren't named, such as most elements' outer s, or in no orbital, as between the atoms. Most metals' empty p shells aren't projected on, so their neighbours' counts and shares take in part of that weight.", "The remaining notes are on the crystal's structure and ground state.", "r²SCAN+U can choose the wrong magnetic order, or give one to a crystal that really has none."], "caution": "The crystal's structure or ground state is in some doubt; see the notes after the results.", "values": {"filled_shells": {"Fe 3d": {"electrons_per_atom": 5.5, "centre_eV": -5.67, "lower_mark_eV": -7.5, "upper_mark_eV": -1.8}, "P 3p": {"electrons_per_atom": 1.0, "centre_eV": -4.8, "lower_mark_eV": -6.8, "upper_mark_eV": -2.2}, "O 2p": {"electrons_per_atom": 4.9, "centre_eV": -2.76, "lower_mark_eV": -6.6, "upper_mark_eV": -0.4}, "F 2p": {"electrons_per_atom": 5.7, "centre_eV": -2.83, "lower_mark_eV": -5.5, "upper_mark_eV": -1.4}}, "states_at_the_fermi_level_per_eV_per_atom": 0.25, "mean_states_per_eV_per_atom_in_ranges_from_the_fermi_level": {"−1.5 to 0 eV": 0.69, "−0.3 to 0 eV": 0.67, "0 to 0.3 eV": 0.15, "0 to 1.5 eV": 0.096}, "shares_at_the_fermi_level_percent": {"O 2p": 87, "Fe 3d": 7, "F 2p": 5, "the rest": 2}, "states_at_the_fermi_level_per_eV_per_atom_of_its_element": {"Fe 3d": 0.12, "P 3p": 0.003, "O 2p": 0.39, "F 2p": 0.082}}, "structure": {"cell": {"a": 7.258, "b": 7.396, "c": 7.199, "beta": 118.28}, "sites": [["Fe", "4c", 0.25, 0.25, 0], ["P", "4e", 0, 0.1111, 0.25], ["O", "8f", 0.0935, 0.2473, 0.1555], ["O", "8f", 0.1721, 0.0018, 0.9214], ["F", "4e", 0, 0.6687, 0.25]], "relaxed_in": "r²SCAN+U (U = 2.5 eV on Fe)", "starting_structure": "a calculated one from the Alexandria database"}, "ground_state": {"method": "r²SCAN+U", "program": "our DFT code", "energy_above_hull_meV_per_atom": 144, "magnetic_order": "antiferromagnetic"}, "notes_on_the_results": {"notes": ["Within 1.5 eV of the Fermi level the density of states, per eV and atom and averaged over about 0.1 eV, is highest (1.02) at −1.10 eV. It stays above half of that from −1.33 to −0.08 eV. Within 1.5 eV of the Fermi level it is lowest (0.000) at the upper end of that range.", "The remaining notes are on the crystal's structure and ground state.", "In its magnetic order, a distortion shifts atoms by up to 0.03 Å, which is averaged out in the structure that is given.", "The electrons with a U may settle in several states, and this is the lowest that a search found in this cell.", "The crystal comes out as a metal with its U, which suits insulators: a U favours moments, and an order of charges or orbitals that would open a gap can be missed."]}, "run_times": {"this_property": ["Our DFT code, r²SCAN+U single point with density of states (28 atoms, 192 k-points, 980-point k-mesh for the density of states, spin-polarised): 4.9 min on 16 vCPUs (AMD EPYC)."]}}